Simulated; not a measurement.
{"formula": "CoFe(PO4)F", "space_group": "Cc", "property": "orbital make-up of the electronic states", "method": {"name": "r²SCAN+U (U = 2.3 eV on Co and 2.5 eV on Fe), with Löwdin's projections of the states", "program": "our DFT code", "known_error": "In our tests on eleven compounds of Cr to Ni, VASP's U, which acts on other orbitals than our DFT code's, gave the d states 1 to 9 points more of the valence edge, in one made the lowest empty state another band's, and moved the d states' centre up by up to 0.4 eV and the anion's p down by up to 0.6 in the five where those were compared, while another choice of orbitals often changes a share by 10 to 60% of itself."}, "notes": ["Our DFT code projects the states on free atoms' orbitals, made orthogonal by Löwdin's method, and our own script averages over energy, so counts and shares are approximate.", "A shell's centre is the mean energy of the middle 80% of its filled states, over all its element's atoms, and its marks are the means around their 10% and 90% points. Its count includes its share of the bonds, so a formally empty shell has one too.", "What a shell has below the lowest energy that is counted, as in the 2s bands of N, O and F, is left out, so its count can be short.", "Energies are from the valence-band top, and states are counted down to −12 eV. A shell may have gaps between its marks, so its centre is a mean and needn't be a level. Weight in a distant band can pull a mark far out, and the centre too.", "The U lowers the filled states of the shell that it acts on and raises the empty ones, so these figures depend on its size.", "The shares of the highest filled and the lowest empty state are means over any states that are degenerate with them. Those within 0.3 eV can differ, since a flatter band nearby can outweigh that state.", "The rest of the states lies in shells that aren't named, such as most elements' outer s, or in no orbital, as between the atoms. Most metals' empty p shells aren't projected on, so their neighbours' counts and shares take in part of that weight.", "The remaining notes are on the crystal's structure and ground state.", "In our tests on oxides, the gap in r²SCAN with a U missed measured ones by 0.5 eV on average, and was about as often too wide as too narrow.", "r²SCAN+U can choose the wrong magnetic order, or give one to a crystal that really has none."], "caution": "The crystal's structure or ground state is in some doubt; see the notes after the results.", "structure": {"cell": {"a": 13.023, "b": 6.443, "c": 9.833, "beta": 118.68}, "sites": [["Co", "4a", 0, 0.0957, 0], ["Co", "4a", 0.0961, 0.2654, 0.3512], ["Fe", "4a", 0.2131, 0.2796, 0.8613], ["Fe", "4a", 0.3157, 0.1071, 0.2171], ["P", "4a", 0.3281, 0.3999, 0.6644], ["P", "4a", 0.4805, 0.087, 0.0517], ["O", "4a", 0.0202, 0.2222, 0.494], ["O", "4a", 0.0734, 0.4676, 0.7174], ["O", "4a", 0.2319, 0.4563, 0.4997], ["O", "4a", 0.2841, 0.2135, 0.721], ["O", "4a", 0.3497, 0.4215, 0.2792], ["O", "4a", 0.364, 0.1357, 0.0508], ["O", "4a", 0.4414, 0.3451, 0.6609], ["O", "4a", 0.464, 0.0937, 0.4407], ["F", "4a", 0.1291, 0.0799, 0.933], ["F", "4a", 0.1618, 0.1259, 0.2208]], "relaxed_in": "r²SCAN+U (U = 2.3 eV on Co and 2.5 eV on Fe)", "starting_structure": "a calculated one from the Materials Project"}, "values": {"filled_shells": {"Co 3d": {"electrons_per_atom": 7.2, "centre_eV": -3.44, "lower_mark_eV": -6.4, "upper_mark_eV": -1.4}, "Fe 3d": {"electrons_per_atom": 6.2, "centre_eV": -3.28, "lower_mark_eV": -6.3, "upper_mark_eV": -0.2}, "P 3p": {"electrons_per_atom": 1.0, "centre_eV": -6.93, "lower_mark_eV": -8.0, "upper_mark_eV": -3.9}, "O 2p": {"electrons_per_atom": 5.1, "centre_eV": -4.73, "lower_mark_eV": -8.2, "upper_mark_eV": -2.1}, "F 2p": {"electrons_per_atom": 5.7, "centre_eV": -5.2, "lower_mark_eV": -6.8, "upper_mark_eV": -3.2}}, "shares_within_0.3_eV_of_the_valence_band_top_percent": {"Fe 3d": 91, "O 2p": 6, "F 2p": 1, "the rest": 1}, "shares_within_0.3_eV_of_the_conduction_band_bottom_percent": {"Co 3d": 94, "O 2p": 2, "F 2p": 1, "Fe 3d": 1, "the rest": 2}, "shares_of_the_highest_filled_state_percent": {"Fe 3d": 88, "O 2p": 9, "F 2p": 1, "Co 3d": 1, "the rest": 1}, "shares_of_the_lowest_empty_state_percent": {"Co 3d": 94, "O 2p": 2, "F 2p": 1, "Fe 3d": 1, "the rest": 2}}, "ground_state": {"method": "r²SCAN+U", "program": "our DFT code", "energy_above_hull_meV_per_atom": 2, "magnetic_order": "antiferromagnetic"}, "notes_on_the_results": {"notes": ["The remaining notes are on the crystal's structure and ground state.", "The electrons with a U may settle in several states, and this is the lowest that a search found in this cell."]}, "run_times": {"this_property": ["Our DFT code, r²SCAN+U single point with density of states (32 atoms, 5×5×5 k-mesh, 11×11×11 k-mesh for the density of states, spin-polarised): 21 min on 16 vCPUs (AMD EPYC)."]}}